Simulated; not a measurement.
{"material": "amorphous Ta₆₈Hf₃₂ oxide", "nominal_atomic_percent": {"Hf": 9.58, "O": 70.06, "Ta": 20.36}, "how_its_cells_were_made": "The learned potential PET-MAD-S 1.6 cooled 6 melts of about 98 atoms (starting temperature 4300 to 4500 K) at 95 to 99 K/ps, with its pressure corrected to DFT's, to 45% of their starting temperature, and then to 300 K in a few ps. VASP, in r²SCAN+rVV10 without spin, then relaxed each glass's atoms and volume at 0 K. Springs kept the hot anions from pairing. So fast a quench leaves more disorder than a real glass has, and the composition may really crystallise or unmix.", "cell": "Number 1 of 6. One cell's values scatter about the glass's.", "atoms_in_the_cell": {"Hf": 10, "O": 70, "Ta": 20}, "structure": {"method": "A learned potential's quench, last relaxed in r²SCAN+rVV10 by our DFT code.", "cubic_cell_side_angstrom": 11.289, "positions_angstrom": {"Hf": [[6.37, 5.29, 9.27], [8.02, 8.9, 5.45], [10.05, 8.09, 2.99], [5.25, 9.83, 7.35], [0.27, 10.76, 1.54], [2.01, 7.72, 1.23], [7.72, 10.24, 1.9], [8.2, 8.97, 8.73], [0.14, 4.34, 6.44], [9.54, 1.93, 1.22]], "O": [[0.69, 8.76, 2.41], [10.91, 0.2, 7.47], [2.35, 1.28, 5.22], [3.73, 9.23, 8.71], [0.61, 10.55, 4.45], [7.28, 7.09, 9.49], [8.18, 8.75, 3.39], [7.73, 1.8, 7.79], [7.09, 7.08, 5.08], [8.97, 10.65, 5.0], [1.91, 7.15, 7.62], [3.29, 8.91, 2.21], [6.87, 3.4, 5.27], [5.89, 1.53, 9.68], [8.3, 0.87, 2.14], [1.09, 4.22, 1.9], [9.2, 10.89, 9.3], [9.47, 3.78, 1.98], [1.67, 3.16, 7.07], [5.79, 4.42, 2.72], [2.43, 5.48, 9.75], [5.09, 1.83, 4.09], [11.19, 3.8, 11.18], [8.65, 2.2, 10.61], [2.47, 2.79, 10.96], [10.83, 0.57, 0.01], [6.09, 10.68, 3.01], [10.97, 4.74, 8.49], [4.84, 5.54, 5.18], [6.63, 5.53, 0.12], [7.18, 8.47, 0.84], [0.52, 9.2, 6.89], [2.97, 7.99, 10.65], [9.53, 3.62, 6.38], [9.24, 6.78, 1.63], [0.75, 6.26, 0.43], [3.8, 10.29, 4.55], [1.87, 8.16, 4.73], [3.53, 5.07, 0.85], [6.72, 10.4, 8.73], [10.33, 8.36, 4.96], [4.56, 8.2, 6.34], [4.52, 0.32, 6.64], [1.49, 5.61, 5.41], [7.37, 11.07, 11.28], [4.39, 3.23, 6.29], [3.28, 3.89, 3.76], [1.91, 0.05, 2.65], [1.46, 11.05, 9.29], [10.72, 1.2, 5.32], [4.81, 6.42, 8.41], [9.38, 5.4, 10.94], [10.65, 6.25, 6.5], [2.43, 6.44, 2.71], [9.28, 8.29, 10.36], [11.04, 6.08, 3.11], [9.24, 9.26, 7.1], [6.48, 10.27, 5.67], [9.8, 9.81, 1.81], [1.44, 9.68, 0.22], [4.99, 2.54, 0.87], [6.65, 5.14, 7.23], [3.81, 0.14, 10.88], [8.1, 4.2, 8.88], [5.02, 3.97, 10.08], [10.77, 2.28, 9.08], [0.58, 3.38, 4.42], [11.05, 1.31, 2.45], [3.4, 1.78, 8.69], [6.87, 8.3, 7.29]], "Ta": [[3.15, 2.03, 6.79], [8.14, 7.16, 0.0], [4.22, 2.04, 10.36], [2.76, 10.09, 10.19], [5.25, 4.37, 0.92], [7.8, 3.43, 6.92], [10.59, 10.48, 5.89], [5.32, 0.04, 4.54], [1.8, 4.48, 0.02], [3.13, 7.04, 8.94], [9.88, 3.95, 9.67], [5.14, 3.77, 4.44], [7.57, 0.74, 9.74], [1.77, 4.98, 3.62], [0.65, 7.54, 6.09], [2.32, 9.63, 3.63], [5.76, 6.73, 6.28], [10.51, 5.22, 1.44], [0.76, 1.44, 4.14], [10.92, 0.48, 9.28]]}}, "density": {"method": "The volume that VASP's r²SCAN+rVV10 gave after the learned potential's quench.", "known_error": "It was 4% from the measured density (root mean square) in 45 oxide glasses and dense films.", "g_per_cm3": 7.53}, "thermal_conductivity": {"method": "Calculated by the harmonic theory of Allen and Feldman, in r²SCAN+rVV10 without spin, by our plane-wave PAW DFT code. That relaxed the cell's atoms again at its volume, to 0.003 eV/Å, and found its force constants by perturbation theory, at 500 eV and Γ. They were interpolated to 4×4×4 wavevectors, with the long-ranged forces of the Born charges. A mode's diffusivity sums its couplings to the others by the heat flux, and we gave that sum's delta function a Gaussian's standard deviation of 1.1 meV, which is four spacings of the lower half of the modes. The modes have Bose–Einstein statistics, and the structure is frozen at every temperature. Anharmonicity, the long free paths of sound waves, any electrons' heat and a film's interfaces are left out.", "known_error": "It usually reads low, and it failed its check on films. For about 55 bulk oxide glasses at room temperature, it gave a median 0.8 of the measured value, and 0.65 to 1.1 for eight in ten. About a quarter of those were measured as diffusivities, which we multiplied by our own heat capacities. For 19 oxide and nitride films the median was 0.8 too, but that range was 0.5 to 1.6, and it predicted the changes between one laboratory's films no better than assuming none. In–Zn and In–Ga–Zn oxides read 0.45 to 0.75, and no oxide of Hf or Zr could be checked. Other temperatures are nearly unchecked, and the cold values can be much lower still, as Si₃N₄'s was at 100 K.", "at_300_k_w_per_m_k": 0.607, "along_x_y_and_z_at_300_k_w_per_m_k": [0.575, 0.623, 0.623], "by_temperature_w_per_m_k": {"100 K": 0.324, "150 K": 0.429, "200 K": 0.507, "250 K": 0.564, "300 K": 0.607, "400 K": 0.663, "500 K": 0.696, "600 K": 0.716}}, "dielectric_response": {"method": "Perturbation theory in r²SCAN+rVV10 by our DFT code, on a shifted 2×2×2 mesh, with the ions' part from the harmonic modes at Γ. One soft mode can dominate that part in a cell.", "known_error": "These weren't themselves checked against measurements. In 356 oxide cells both constants were a median 2% above those of a method in VASP, whose static constant erred by about 25% against measured oxides. That one was 1.6 to 1.8 times too high for five of nine films with much La or Zr, and only 0.4 to 0.6 of the four highest measured constants, those of Nb₂O₅, SrTa₂O₆, LaLuO₃ and a bismuth borate.", "electronic_dielectric_constant": 4.02, "static_dielectric_constant": 16.9, "mean_born_charges_e": {"Hf": 5.03, "O": -2.43, "Ta": 6.0}}, "run_times": ["r²SCAN+rVV10 relaxation, perturbation theory with a field and Allen–Feldman sums in our DFT code (100 atoms): 787 s on 16 vCPUs (AMD EPYC)."]}